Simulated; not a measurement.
{"formula": "RbLuNiS3", "space_group": "P2_1/m", "property": "altermagnetism and spin splitting", "method": {"name": "r²SCAN+rVV10", "program": "dft", "known_error": "Its classing of a given order agreed with a second analysis for all 137 antiferromagnets in our tests, so it is as sure as the calculated order and structure."}, "notes": ["These values belong to the calculated collinear order, which may well not be the real one, and another order would have others.", "In the calculated order, spins are opposed in half of the Ni–Ni pairs at 2.66 Å. The real crystal's pattern can be another.", "The remaining notes are on the crystal's structure and ground state.", "r²SCAN's large moments can open a gap in a chalcogenide or pnictide of Fe, Co or Ni that is really a metal, as FeSe is, though a real gap may also be over twice as wide.", "r²SCAN+rVV10 can choose the wrong magnetic order, or give one to a crystal that really has none."], "caution": "The crystal's structure or ground state is in some doubt; see the notes after the results.", "values": {"is_altermagnet": false, "largest_spin_moment_within_a_sphere_μB": 1.04}, "structure": {"cell": {"a": 8.875, "b": 3.869, "c": 9.172, "beta": 109.6}, "sites": [["Rb", "2e", 0.2034, 0.25, 0.2353], ["Lu", "2e", 0.6672, 0.25, 0.1403], ["Ni", "2e", 0.0798, 0.25, 0.5935], ["S", "2e", 0.1232, 0.25, 0.8516], ["S", "2e", 0.5315, 0.25, 0.8383], ["S", "2e", 0.8177, 0.25, 0.458]], "relaxed_in": "r²SCAN+rVV10", "starting_structure": "a calculated one from the Open Quantum Materials Database"}, "ground_state": {"method": "r²SCAN+rVV10", "program": "dft", "energy_above_hull_meV_per_atom": 71, "magnetic_order": "antiferromagnetic"}, "notes_on_the_results": {"notes": ["It isn't an altermagnet, since a translation takes one spin's atoms to the other's, which makes the two spins' bands the same at every k-point. None of the orders that were searched is one.", "The remaining notes are on the crystal's structure and ground state.", "In its magnetic order, a distortion strains the crystal by up to 0.6% and shifts atoms by up to 0.02 Å, which is averaged out in the structure that is given."]}}